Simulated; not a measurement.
{"film": "amorphous SiO₂ of low density", "gas": "O₂", "method": "Plane-wave PAW DFT in VASP 6.6.1, at Γ, in fixed periodic cells with one neutral molecule or atom of the gas. The learned potential PET-MAD-S 1.6, with D3, proposed the sites and paths, and chose the optimiser's steps. It knows no spin, so it was shown N₂ in place of O₂. The search can therefore miss places where O₂ takes an electron from the film or reacts with it. Any structure here was then relaxed on r²SCAN+rVV10's own forces, with a cutoff of 400 eV and VASP's standard PAW datasets for most non-metals. Those settings also gave the vibrations, and leave multiple bonds such as N₂'s about 1% too long. Energies are single points at those structures, with more accurate datasets and a cutoff of 600 eV, in r²SCAN+rVV10, rev-vdW-DF2, PBE0-D3(BJ) and r²SCAN. The last lacks long-range dispersion, and any of them may prefer another site or path than the first's. O₂ is held in its triplet. Energies have no zero-point or thermal term, unless they say so.", "cells": "The film is modelled by 5 periodic cells, with no surface, which were chosen from 12 for a low energy and a wide gap. Each was built from chosen groups, with no dangling bond, by Wooten, Winer and Weaire's bond switching on our own rough springs, at a chosen 1.8 g/cm³, so its chemistry is assumed, and a deposited film has more defects. The learned potential PET-MAD-S 1.6 then relaxed each, with or without a brief anneal, and kept whichever of 60 or more local disturbances lowered it, and r²SCAN+rVV10 relaxed it to zero stress. This case tried 5 of them, with their atoms relaxed again in VASP.", "check_against_measurements": "This case has no verdict of its own. r²SCAN+rVV10's medians, with zero-point energy, were compared with measurements by marks that were set beforehand. For He, Ne, H₂, O₂, Ar and N₂ in plain, melt-quenched amorphous SiO₂ they're 0.07 eV from silica glass's heats of solution on average, and five bind too strongly. That passes the mark of 0.1 eV, but is 64% of their mean size, so it shows little more than that they're small. SiO₂ of ordinary density that was built by bond switching does the same.", "known_errors": "These are in r²SCAN+rVV10, with percentages of the values' mean size. A case's cells scatter by 0.12 eV (33%) on average, as a standard deviation, so a median of five is itself rough. In cells of 22 films, nearly all of light elements, eight k-points, relaxing at the final settings, or single points in a second code (our DFT code) each moved the value by at most 0.006 eV (under 2%) on average, as did eight copies of the cell with one molecule, in the learned potential. A harder search from another seed found a site more than 0.05 eV lower in 1 of 30 cells, by 0.38 eV (57% of that one).", "film_alone": {"atoms_in_a_cell": {"Si": 36, "O": 72}, "density_g_per_cm3": 1.95, "median_gap_at_Γ_eV": {"r²SCAN+rVV10": 6.31, "rev-vdW-DF2": 5.48, "PBE0-D3(BJ)": 8.24, "r²SCAN": 6.42}}, "definitions": "A cell's energy of solution is that of moving one molecule or atom from the vacuum to the lowest site found in that cell, and is negative where it binds. The gas has to stay whole, with no new covalent bond, though it may bind to a metal's ion, and H₂O, NH₃, HF and H₂ to any cation. The potential relaxed it from dozens of starts in each cell, and r²SCAN+rVV10 from the lowest few of those. A real film also has rare sites that cells so small lack, which could hold the first of a gas more tightly. The gas's vibrations are harmonic, with the film held. One whose force constant is negative or under 0.05 eV/Å² is listed as soft, and is raised to that wherever it's used. The film's strain energy is that of its atoms as they stand, with the gas taken away, minus the relaxed film's. Two of the film's atoms count as bonded up to 0.33 Å beyond their covalent radii's sum, but not a metal to a metal, Si or Ge, nor two cations that only share an edge. A bond is listed as broken or made only if their distance also changes by more than 0.5 Å.", "cells_with_a_value": 5, "free_gas_in_r²SCAN+rVV10": {"bonds_Å": [1.224], "wavenumbers_per_cm": [1640]}, "median_energy_of_solution_eV": {"r²SCAN+rVV10": -0.27, "rev-vdW-DF2": -0.22, "PBE0-D3(BJ)": -0.21, "r²SCAN": -0.1}, "methods_with_dispersion_agree": {"on_the_sign": true, "spread_eV": 0.06, "as_a_percent_of_r²SCAN+rVV10's": 22}, "r²SCAN+rVV10's_median_with_the_gas's_zero-point_energy_eV": -0.25, "by_cell": {"cell 1": {"energy_above_the_free_gas_eV": {"r²SCAN+rVV10": -0.29, "rev-vdW-DF2": -0.25, "PBE0-D3(BJ)": -0.23, "r²SCAN": -0.11}, "r²SCAN+rVV10": {"zero-point_energy_above_the_free_gas's_eV": 0.02, "gas's_wavenumbers_per_cm": [40, 40, 60, 60, 80, 1640], "gas's_bonds_Å": [1.224], "nearest_contacts_Å": "O···O 3.11, O···O 3.21, O···O 3.23, O···O 3.26, O···O 3.31, O···O 3.34", "gas's_Bader_charge": -0.01, "gas's_share_of_its_free_spin": 1.0, "from_its_centre_to_the_untouched_film's_nearest_atom_Å": 3.15, "film's_largest_move_Å": "O 0.03", "film's_strain_energy_eV": 0.0, "film's_bonds_changed": "none", "gas's_atoms_from_its_centre_Å": "O -0.24 -0.38 -0.41; O 0.24 0.38 0.41", "film's_atoms_within_4_Å_of_that_centre": "O -1.71 -1.41 2.25; O -2.53 2.01 0.13; O 3.37 -0.40 -0.38; O -1.14 2.69 -1.81; O 2.98 1.50 1.38; O -2.33 0.35 -2.81; O -0.42 0.42 3.69; Si -0.72 -1.14 3.50; O 0.74 -1.77 3.23; Si -1.76 3.31 -0.46; O -0.52 3.74 0.46; O 1.89 -3.14 1.26; O -3.76 -0.07 1.24; Si -3.23 -1.54 1.70"}}, "cell 2": {"energy_above_the_free_gas_eV": {"r²SCAN+rVV10": -0.24, "rev-vdW-DF2": -0.22, "PBE0-D3(BJ)": -0.21, "r²SCAN": -0.09}, "r²SCAN+rVV10": {"zero-point_energy_above_the_free_gas's_eV": 0.01, "gas's_wavenumbers_per_cm": ["soft", 30, 40, 60, 70, 1640], "gas's_bonds_Å": [1.224], "nearest_contacts_Å": "O···O 3.13, O···O 3.34, O···O 3.41, O···O 3.44, O···O 3.47, O···O 3.47", "gas's_Bader_charge": -0.01, "gas's_share_of_its_free_spin": 1.0, "from_its_centre_to_the_untouched_film's_nearest_atom_Å": 3.13, "film's_largest_move_Å": "O 0.03", "film's_strain_energy_eV": 0.0, "film's_bonds_changed": "none", "gas's_atoms_from_its_centre_Å": "O -0.04 0.37 -0.48; O 0.04 -0.37 0.48", "film's_atoms_within_4_Å_of_that_centre": "O 3.02 0.89 -0.12; O 1.22 -2.32 -2.15; O -0.17 2.68 2.12; O 2.17 2.12 -2.27; O 1.33 0.93 3.43; Si 3.22 1.02 -1.73; O 1.70 -3.42 0.17; O 3.09 -0.47 -2.31"}}, "cell 3": {"energy_above_the_free_gas_eV": {"r²SCAN+rVV10": -0.25, "rev-vdW-DF2": -0.21, "PBE0-D3(BJ)": -0.2, "r²SCAN": -0.09}, "r²SCAN+rVV10": {"zero-point_energy_above_the_free_gas's_eV": 0.02, "gas's_wavenumbers_per_cm": [30, 40, 60, 70, 70, 1630], "gas's_bonds_Å": [1.225], "nearest_contacts_Å": "O···O 3.15, O···O 3.18, O···O 3.25, O···O 3.29, O···O 3.30, O···O 3.35", "gas's_Bader_charge": -0.01, "gas's_share_of_its_free_spin": 1.0, "from_its_centre_to_the_untouched_film's_nearest_atom_Å": 3.14, "film's_largest_move_Å": "O 0.01", "film's_strain_energy_eV": 0.0, "film's_bonds_changed": "none", "gas's_atoms_from_its_centre_Å": "O 0.41 -0.17 0.42; O -0.41 0.17 -0.42", "film's_atoms_within_4_Å_of_that_centre": "O 2.49 0.18 -1.91; O -0.48 3.19 0.58; O -0.05 -3.01 -1.47; O 2.48 -2.29 -1.00; O -2.57 -2.36 -0.82; O 2.07 2.89 0.66; O 0.47 1.25 -3.40; Si 3.38 -0.96 -1.16; O 0.89 3.20 -1.70; Si 0.89 3.65 -0.17; O -1.56 2.51 -2.37; O 3.87 -0.55 0.34; Si 2.03 0.80 -3.35; Si -0.06 2.72 -2.93"}}, "cell 4": {"energy_above_the_free_gas_eV": {"r²SCAN+rVV10": -0.29, "rev-vdW-DF2": -0.21, "PBE0-D3(BJ)": -0.2, "r²SCAN": -0.11}, "r²SCAN+rVV10": {"zero-point_energy_above_the_free_gas's_eV": 0.02, "gas's_wavenumbers_per_cm": [40, 60, 70, 80, 100, 1630], "gas's_bonds_Å": [1.225], "nearest_contacts_Å": "O···O 3.07, O···O 3.13, O···O 3.16, O···O 3.21, O···O 3.22, O···O 3.25", "gas's_Bader_charge": -0.02, "gas's_share_of_its_free_spin": 0.99, "from_its_centre_to_the_untouched_film's_nearest_atom_Å": 3.03, "film's_largest_move_Å": "O 0.09", "film's_strain_energy_eV": 0.0, "film's_bonds_changed": "none", "gas's_atoms_from_its_centre_Å": "O -0.30 -0.33 -0.42; O 0.30 0.33 0.42", "film's_atoms_within_4_Å_of_that_centre": "O -1.02 2.84 -0.78; O -0.11 -1.82 2.65; O 0.99 2.16 -2.22; O -2.18 -0.11 2.55; O -2.78 1.94 0.90; Si 0.44 3.32 -1.25; Si -0.93 -0.68 3.44; O -2.28 -2.80 -0.47; O -1.08 0.87 -3.37; O 1.28 -0.19 -3.43; Si 0.51 1.23 -3.44; O 0.12 0.53 3.66; O 0.77 2.75 2.47; O 1.41 3.51 0.02; O -2.23 -1.51 -2.71; Si -2.76 1.41 2.44; O -0.37 -3.83 0.92; Si -2.33 3.24 0.05"}}, "cell 5": {"energy_above_the_free_gas_eV": {"r²SCAN+rVV10": -0.27, "rev-vdW-DF2": -0.24, "PBE0-D3(BJ)": -0.21, "r²SCAN": -0.1}, "r²SCAN+rVV10": {"zero-point_energy_above_the_free_gas's_eV": 0.02, "gas's_wavenumbers_per_cm": ["soft", 50, 50, 50, 70, 1640], "gas's_bonds_Å": [1.224], "nearest_contacts_Å": "O···O 3.19, O···O 3.22, O···O 3.23, O···O 3.30, O···O 3.32, O···O 3.34", "gas's_Bader_charge": -0.01, "gas's_share_of_its_free_spin": 1.0, "from_its_centre_to_the_untouched_film's_nearest_atom_Å": 3.25, "film's_largest_move_Å": "O 0.02", "film's_strain_energy_eV": 0.0, "film's_bonds_changed": "none", "gas's_atoms_from_its_centre_Å": "O -0.55 0.17 0.20; O 0.55 -0.17 -0.20", "film's_atoms_within_4_Å_of_that_centre": "O -0.82 1.91 -2.51; O 0.25 -2.36 2.27; O 0.72 0.03 3.29; O -0.93 -0.59 -3.27; O -3.40 -1.31 -0.09; O -1.70 2.96 1.55; O -3.44 0.90 1.34; Si 1.22 -1.52 3.27; Si -0.48 0.89 -3.70; O -1.77 1.03 3.29; O 0.41 3.88 0.21; O -2.78 -1.44 2.46"}}}, "run_times": ["r²SCAN+rVV10 relaxation and vibrations of the free gas, in VASP (2 atoms): 442 s on 16 vCPUs (AMD EPYC).", "single points in r²SCAN+rVV10, then rev-vdW-DF2, then r²SCAN, then PBE0-D3(BJ), in VASP, 16 runs (2 to 110 atoms): 340 to 4,617 s each on 16 vCPUs (AMD EPYC, Intel Xeon).", "r²SCAN+rVV10 relaxation of the film alone, in VASP, 5 runs (108 atoms): 182 to 556 s each on 16 vCPUs (AMD EPYC, Intel Xeon).", "the search for sites and paths with the learned potential PET-MAD-S 1.6, 5 runs (110 atoms): 1,841 to 4,055 s each on 16 vCPUs (AMD EPYC).", "r²SCAN+rVV10 relaxation of the gas at a site, in VASP, 20 runs (110 atoms): 554 to 2,644 s each on 16 vCPUs (AMD EPYC, Intel Xeon).", "r²SCAN+rVV10 search for the saddle at a top, in VASP, 46 runs (110 atoms): 744 to 4,913 s each on 16 vCPUs (AMD EPYC, Intel Xeon).", "r²SCAN+rVV10 relaxations from both sides of the highest top, in VASP, 5 runs (110 atoms): 1,036 to 2,373 s each on 16 vCPUs (AMD EPYC, Intel Xeon).", "single points in r²SCAN+rVV10, in VASP, 10 runs (108 atoms): 262 to 525 s each on 16 vCPUs (AMD EPYC, Intel Xeon).", "r²SCAN+rVV10 vibrations of the gas in the held film, in VASP, 10 runs (110 atoms): 1,075 to 2,361 s each on 16 vCPUs (AMD EPYC, Intel Xeon)."]}